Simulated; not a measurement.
{"formula": "CaY2Bi2", "space_group": "P4/mbm", "property": "orbital make-up of the electronic states", "method": {"name": "r²SCAN+rVV10, with Löwdin's projections of the states", "program": "our DFT code", "known_error": "In our tests on 61 crystals, our DFT code and VASP agreed within 0.05 eV on a centre and 1 point on a share nine times in ten, but another choice of orbitals often changes a share by 10 to 60% of itself, and typically moves a centre by 0.1 eV, or by 0.3 for an early metal's d and 0.7 for a metal's p."}, "notes": ["Our DFT code projects the states on free atoms' orbitals, made orthogonal by Löwdin's method, and our own script averages over energy, so counts and shares are approximate.", "A shell's centre is the mean energy of the middle 80% of its filled states, over all its element's atoms, and its marks are the means around their 10% and 90% points. Its count includes its share of the bonds, so a formally empty shell has one too.", "Energies are from the Fermi level, and states are counted down to −17 eV. A shell may have gaps between its marks, so its centre is a mean and needn't be a level. Weight in a distant band can pull a mark far out, and the centre too.", "Densities of states are of both spins, and are converged to about 5%, except beside narrow peaks and in dips. Those at the Fermi level are averaged over about 0.1 eV, so beside a steep edge they take in its tail.", "The rest of the states lies in shells that aren't named, such as most elements' outer s, or in no orbital, as between the atoms. Most metals' empty p shells aren't projected on, so their neighbours' counts and shares take in part of that weight.", "The empty d shell of Ca is projected on for the shares, and not for the counts.", "The d shells of Ca and Y are wide enough to take in part of the neighbours' states, so their weight in the filled states and at the Fermi level can be too high.", "These states are calculated without spin–orbit coupling, which would split Bi 6p."], "values": {"filled_shells": {"Y 4d": {"electrons_per_atom": 2.1, "centre_eV": -2.02, "lower_mark_eV": null, "upper_mark_eV": -0.4}, "Bi 6s": {"electrons_per_atom": 1.6, "centre_eV": -11.23, "lower_mark_eV": -11.8, "upper_mark_eV": -9.9}, "Bi 6p": {"electrons_per_atom": 4.0, "centre_eV": -2.79, "lower_mark_eV": -4.3, "upper_mark_eV": -1.3}}, "states_at_the_fermi_level_per_eV_per_atom": 0.27, "mean_states_per_eV_per_atom_in_ranges_from_the_fermi_level": {"−1.5 to 0 eV": 0.52, "−0.3 to 0 eV": 0.24, "0 to 0.3 eV": 0.5, "0 to 1.5 eV": 0.68}, "shares_at_the_fermi_level_percent": {"Y 4d": 64, "Ca 3d": 17, "Bi 6p": 5, "the rest": 13}, "states_at_the_fermi_level_per_eV_per_atom_of_its_element": {"Ca 3d": 0.24, "Y 4d": 0.43, "Bi 6s": 0.002, "Bi 6p": 0.036}}, "structure": {"cell": {"a": 8.442, "c": 4.23}, "sites": [["Ca", "2a", 0, 0, 0], ["Y", "4h", 0.1526, 0.6526, 0.5], ["Bi", "4g", 0.3496, 0.8496, 0]], "relaxed_in": "r²SCAN+rVV10", "starting_structure": "a calculated one from the Alexandria database"}, "ground_state": {"method": "r²SCAN+rVV10", "program": "our DFT code", "energy_above_hull_meV_per_atom": 74, "magnetic_order": "none"}, "notes_on_the_results": {"notes": ["Part of Y 4d lies far down, among the s bands, which pull its lower mark down to −6.9 eV, so that isn't given as a value.", "Within 1.5 eV of the Fermi level the density of states, per eV and atom and averaged over about 0.1 eV, is highest (1.21) at the upper end of that range. Within 1.5 eV of the Fermi level it is lowest (0.12) at −0.85 eV."]}, "run_times": {"this_property": ["Our DFT code, r²SCAN+rVV10 single point with density of states, 2 runs (10 atoms, 225 k-points, 1,024-point k-mesh for the density of states): 24 to 28 s each on 16 vCPUs (AMD EPYC).", "Of these, the runs added for the analysis of the shells (methods run: r²SCAN+rVV10) used 6.4 vCPU-minutes.", "Of these, the runs added for the analysis of the Fermi level (methods run: r²SCAN+rVV10) used 7.5 vCPU-minutes.", "A calculation may also rest on runs that weren't added for it."]}}